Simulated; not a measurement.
{"material": "amorphous SiO₂/largely crystalline HfO₂ with an oxide layer of 50% Ca and 50% Ta", "family": "dipole layers between amorphous silica and largely crystalline hafnia", "design": {"dopant": "Ta", "codopant": "Ca", "share": 50}, "added_cations_1e14_per_cm2": {"Ca": 3.63, "Ta": 3.63}, "method": "Learned potentials made this structure. NEP89 quenched the two films, and PET-MAD relaxed them, and then, with every mass set to 25 u, melted the middle of the stack at 5000 K, held it at 3200 K for 4.5 ps, cooled it to 1400 K in 9 ps and then to 100 K, and relaxed it. r²SCAN at 500 eV (PAW, Γ point, dipole correction) then relaxed it for up to 12 steps, towards 0.12 eV/Å. Atoms tagged 0 stayed where the potentials put them, and those tagged 2 moved as one body. The undoped stacks' and crystalline oxides' values were calculated beforehand in the DFT code, with the same PAW files. A threshold shift is the vacuum step of a blank, which is the same stack with a layer of HfO₂, less this stack's.", "check_against_measurements": "This method missed its check: for six elements, differences between mean shifts were 0.32 V off, where 0.25 was allowed and predicting no change gives 0.44. That supports a large change's direction, and not its size. The other quantities are unchecked. No measured shift was compared for Ca.", "limits": "There is no silicon channel, gate metal or fixed charge, and the layer was put at the interface by hand. The potentials have no explicit long-range electrostatics. PET-MAD's energies favour large dipoles more than r²SCAN's do, so it probably exaggerates differences between layers. The slab's free faces can set its gap. The melt's height is fixed by an assumed volume for each oxide, which the added thickness mostly repeats.", "note": "This is one small glass. Its step scatters from glass to glass by 0.6 to 1.2 V, depending on the layer, so only the mean of many is a prediction. A state's shares are as the DFT code divides it among the atoms, and another division would give other shares.", "zero_of_the_shifts": "The blank only adds HfO₂ to HfO₂, which should shift nothing, yet its vacuum step lies 0.26 ± 0.05 V from that of the stack with no layer, for an unknown cause. So the zero of these shifts is unsure by about that much, and those from the blank were mostly more negative than the measured ones.", "threshold_shift_of_all_cells_V": {"mean": -0.554, "standard_error": 0.076, "cells": 128, "mean_from_the_stack_with_no_layer": -0.289}, "r2SCAN": {"vacuum_step_hafnia_less_silica_eV": -1.171, "slab_gap_eV": 4.03, "highest_filled_state_shares": {"O": 0.94, "Si": 0.0, "Hf": 0.04, "Ca": 0.0, "Ta": 0.01}, "lowest_empty_state_shares": {"O": 0.37, "Si": 0.04, "Hf": 0.08, "Ca": 0.01, "Ta": 0.5}, "threshold_shift_V": -0.474, "largest_force_left_eV_per_angstrom": 0.108, "dopants": {"Ca": {"effective_coordination_number": 5.04, "oxygen_bond_angstrom": 2.386, "share_of_its_oxygens_on_Si": 0.37, "share_of_its_oxygens_on_Hf": 0.58}, "Ta": {"effective_coordination_number": 4.81, "oxygen_bond_angstrom": 1.931, "share_of_its_oxygens_on_Si": 0.11, "share_of_its_oxygens_on_Hf": 0.72}}, "Si_O_Si_bridges": 44, "oxygens_on_one_Si": 7, "O_O_bonds": 0}, "structure_from_the_learned_potentials": {"cell_angstrom": [10.5, 10.5, 29.0], "elements": "O Si Si O O Si Si O O Si O O Si O O O O O Si O O O O O O O O O Si O O Si O O O Si Si O O O Si O O O Si O O Si O O Si Si Si O Si O O O O Si O O Si Si Si O Si Si O O O O O O Hf O Hf Hf O O O O Hf Hf O Hf O O O O O O Hf Hf O O Hf Hf O O Hf O O Hf Hf O O O O Hf Hf O O Hf O O Hf O O O O O Hf O O Hf O Hf O Hf O O O O Hf O O O Hf O O O O Hf Ca Ca O O O Ca O O O Ta Ta O O O O Ta O O Ca O Ta O", "tags": "0111010000010110100011110101010100000000111101111010001110010101110110011122112221212211122212112211221222211112112111221212121112222212112211211111111111111111111111", "positions_angstrom": [[0.079, 10.281, 7.62], [10.281, 3.677, 12.934], [6.906, 5.937, 10.759], [4.243, 3.588, 11.76], [1.404, 2.57, 7.416], [7.067, 3.625, 8.986], [5.028, 10.358, 6.984], [2.867, 2.865, 5.306], [10.083, 4.404, 7.639], [9.795, 4.608, 6.028], [2.537, 8.238, 8.388], [8.546, 3.232, 9.457], [1.362, 2.436, 5.794], [9.123, 9.193, 11.758], [4.765, 0.986, 11.046], [9.0, 10.304, 5.46], [7.275, 7.523, 10.549], [5.268, 10.115, 8.563], [1.043, 3.939, 8.216], [8.203, 4.44, 5.677], [8.765, 9.131, 9.143], [5.406, 5.969, 11.501], [2.735, 5.748, 11.974], [0.737, 8.956, 10.156], [4.459, 1.349, 6.68], [0.948, 10.053, 12.711], [0.972, 0.906, 5.404], [4.719, 9.046, 11.067], [0.024, 10.211, 5.982], [0.171, 4.966, 12.017], [4.045, 9.175, 6.451], [5.43, 2.48, 11.398], [6.815, 3.069, 7.46], [0.403, 8.743, 5.461], [2.076, 5.134, 7.821], [9.358, 0.05, 8.672], [3.682, 5.298, 8.043], [0.218, 3.483, 5.267], [10.279, 6.094, 5.578], [7.656, 1.917, 5.341], [4.852, 9.483, 12.624], [0.66, 7.48, 12.288], [7.88, 5.173, 11.706], [6.457, 2.35, 12.611], [0.621, 7.326, 6.201], [3.858, 5.231, 9.63], [6.127, 3.455, 15.841], [5.414, 10.25, 10.168], [6.989, 10.193, 10.629], [2.228, 7.192, 5.99], [0.298, 8.964, 11.748], [4.264, 2.882, 6.152], [7.805, 0.562, 6.206], [8.265, 0.832, 7.751], [9.808, 2.622, 10.22], [6.015, 2.835, 9.933], [6.802, 5.219, 9.257], [6.435, 10.212, 6.202], [4.238, 3.925, 7.409], [1.169, 6.118, 11.585], [4.31, 6.599, 7.289], [1.166, 6.428, 9.985], [3.308, 7.849, 6.999], [4.05, 5.145, 11.22], [1.129, 7.783, 9.076], [9.835, 1.02, 9.867], [7.058, 3.302, 5.889], [8.032, 8.913, 10.557], [3.608, 9.346, 13.534], [5.545, 3.432, 5.272], [0.199, 7.421, 7.786], [0.679, 3.402, 9.728], [6.975, 7.129, 19.889], [4.678, 8.858, 17.987], [4.199, 3.714, 22.207], [0.317, 3.717, 23.681], [5.831, 8.892, 19.657], [3.014, 3.469, 18.242], [5.614, 5.469, 21.724], [3.084, 5.464, 21.919], [2.758, 0.213, 23.729], [8.107, 8.748, 16.392], [6.862, 1.963, 23.307], [0.055, 5.478, 19.531], [8.336, 5.464, 21.919], [6.863, 8.962, 23.307], [2.354, 9.22, 18.828], [4.776, 0.255, 19.922], [7.484, 9.36, 18.825], [8.008, 7.212, 23.731], [5.568, 3.717, 23.679], [5.611, 1.967, 21.722], [5.463, 5.45, 16.109], [1.614, 8.961, 23.309], [6.604, 6.274, 17.634], [9.694, 3.643, 20.118], [1.613, 5.463, 23.31], [4.2, 7.214, 22.208], [1.577, 6.896, 19.502], [9.593, 7.345, 20.034], [1.613, 1.963, 23.307], [0.317, 0.217, 23.68], [2.865, 1.293, 14.252], [9.45, 3.714, 22.207], [9.449, 7.215, 22.207], [0.316, 7.218, 23.683], [0.362, 1.968, 21.724], [1.142, 4.009, 18.638], [10.134, 0.171, 20.103], [8.258, 7.533, 18.22], [5.785, 5.547, 19.508], [3.086, 8.963, 21.919], [6.517, 6.316, 14.823], [0.223, 1.97, 19.405], [8.008, 0.212, 23.73], [1.793, 6.401, 16.956], [0.556, 8.836, 19.628], [2.176, 1.587, 18.842], [2.758, 7.211, 23.732], [3.085, 1.966, 21.918], [4.371, 7.189, 20.003], [8.335, 8.964, 21.919], [2.65, 3.334, 14.455], [2.759, 3.713, 23.733], [4.16, 5.269, 18.059], [9.449, 0.215, 22.206], [7.077, 1.584, 18.218], [5.755, 2.234, 19.646], [6.806, 3.892, 19.596], [4.198, 0.214, 22.206], [5.566, 0.218, 23.68], [0.364, 5.468, 21.725], [8.335, 1.965, 21.917], [5.566, 7.217, 23.683], [3.196, 7.33, 18.27], [0.363, 8.967, 21.723], [1.362, 5.114, 14.627], [5.178, 0.292, 16.284], [6.864, 5.463, 23.309], [5.614, 8.967, 21.724], [9.32, 3.875, 14.208], [4.224, 3.613, 20.06], [8.009, 3.713, 23.732], [3.575, 0.158, 17.889], [7.981, 0.738, 13.066], [5.978, 8.629, 15.585], [2.5, 10.179, 16.307], [10.072, 8.952, 17.885], [1.13, 2.903, 13.309], [10.498, 4.467, 16.287], [6.238, 9.651, 13.337], [9.559, 2.628, 11.834], [4.587, 2.132, 17.887], [9.333, 10.273, 16.63], [6.39, 1.677, 16.523], [0.032, 10.327, 15.238], [9.486, 5.846, 17.888], [2.293, 3.214, 16.367], [9.886, 1.322, 17.669], [1.966, 10.152, 14.484], [4.133, 7.156, 16.164], [1.794, 8.123, 14.676], [7.215, 4.464, 13.623], [7.882, 0.9, 15.59], [2.479, 6.515, 15.247], [3.885, 4.987, 14.752]]}, "structure_after_r2SCAN": {"cell_angstrom": [10.5, 10.5, 29.0], "elements": "O Si Si O O Si Si O O Si O O Si O O O O O Si O O O O O O O O O Si O O Si O O O Si Si O O O Si O O O Si O O Si O O Si Si Si O Si O O O O Si O O Si Si Si O Si Si O O O O O O Hf O Hf Hf O O O O Hf Hf O Hf O O O O O O Hf Hf O O Hf Hf O O Hf O O Hf Hf O O O O Hf Hf O O Hf O O Hf O O O O O Hf O O Hf O Hf O Hf O O O O Hf O O O Hf O O O O Hf Ca Ca O O O Ca O O O Ta Ta O O O O Ta O O Ca O Ta O", "tags": "0111010000010110100011110101010100000000111101111010001110010101110110011122112221212211122212112211221222211112112111221212121112222212112211211111111111111111111111", "positions_angstrom": [[0.079, 10.281, 7.62], [10.444, 3.57, 12.889], [6.976, 5.949, 10.706], [4.223, 3.564, 11.77], [1.404, 2.57, 7.416], [7.08, 3.648, 8.969], [5.028, 10.358, 6.984], [2.867, 2.865, 5.306], [10.083, 4.404, 7.639], [9.795, 4.608, 6.028], [2.537, 8.238, 8.388], [8.538, 3.197, 9.45], [1.362, 2.436, 5.794], [9.146, 9.19, 11.73], [4.78, 1.01, 10.974], [9.0, 10.304, 5.46], [7.248, 7.557, 10.526], [5.268, 10.115, 8.563], [1.043, 3.939, 8.216], [8.203, 4.44, 5.677], [8.771, 9.12, 9.117], [5.494, 5.892, 11.48], [2.812, 5.822, 11.949], [0.73, 8.92, 10.127], [4.459, 1.349, 6.68], [1.068, 9.964, 12.616], [0.972, 0.906, 5.404], [4.785, 9.033, 11.016], [0.024, 10.211, 5.982], [0.323, 4.851, 11.966], [4.045, 9.175, 6.451], [5.435, 2.478, 11.361], [6.815, 3.069, 7.46], [0.403, 8.743, 5.461], [2.076, 5.134, 7.821], [9.358, 0.05, 8.672], [3.682, 5.298, 8.043], [0.218, 3.483, 5.267], [10.279, 6.094, 5.578], [7.656, 1.917, 5.341], [5.002, 9.332, 12.588], [0.592, 7.403, 12.245], [8.027, 5.225, 11.595], [6.504, 2.34, 12.533], [0.621, 7.326, 6.201], [3.884, 5.213, 9.626], [6.291, 3.283, 15.64], [5.445, 10.27, 10.15], [7.03, 10.229, 10.589], [2.228, 7.192, 5.99], [0.309, 8.906, 11.714], [4.264, 2.882, 6.152], [7.805, 0.562, 6.206], [8.265, 0.832, 7.751], [9.814, 2.606, 10.2], [5.988, 2.919, 9.912], [6.858, 5.253, 9.197], [6.435, 10.212, 6.202], [4.238, 3.925, 7.409], [1.218, 6.088, 11.556], [4.31, 6.599, 7.289], [1.204, 6.395, 9.959], [3.308, 7.849, 6.999], [4.098, 5.137, 11.214], [1.139, 7.756, 9.066], [9.844, 1.002, 9.87], [7.058, 3.302, 5.889], [8.044, 8.924, 10.535], [3.802, 9.114, 13.532], [5.545, 3.432, 5.272], [0.199, 7.421, 7.786], [0.682, 3.383, 9.713], [7.183, 6.919, 19.664], [4.878, 8.644, 17.767], [4.418, 3.49, 21.982], [0.537, 3.493, 23.456], [6.031, 8.678, 19.434], [3.216, 3.268, 18.018], [5.834, 5.245, 21.499], [3.304, 5.24, 21.694], [2.978, -0.011, 23.504], [8.276, 8.525, 16.198], [7.082, 1.739, 23.082], [0.25, 5.262, 19.317], [8.556, 5.24, 21.694], [7.083, 8.739, 23.082], [2.553, 9.001, 18.619], [4.978, 0.041, 19.704], [7.682, 9.167, 18.613], [8.228, 6.988, 23.506], [5.787, 3.493, 23.454], [5.831, 1.743, 21.497], [5.62, 5.267, 15.914], [1.833, 8.738, 23.084], [6.796, 6.056, 17.422], [9.915, 3.421, 19.892], [1.833, 5.239, 23.084], [4.42, 6.99, 21.983], [1.772, 6.673, 19.265], [9.798, 7.127, 19.817], [1.833, 1.739, 23.082], [0.537, -0.007, 23.455], [3.06, 1.099, 14.026], [9.67, 3.49, 21.982], [9.669, 6.992, 21.982], [0.536, 6.994, 23.458], [0.582, 1.744, 21.498], [1.336, 3.813, 18.378], [10.351, -0.051, 19.881], [8.455, 7.317, 18.004], [5.988, 5.33, 19.291], [3.305, 8.739, 21.694], [6.655, 6.18, 14.64], [0.433, 1.752, 19.188], [8.228, -0.011, 23.505], [1.984, 6.167, 16.728], [0.752, 8.616, 19.407], [2.392, 1.4, 18.641], [2.978, 6.987, 23.507], [3.304, 1.742, 21.693], [4.576, 6.967, 19.78], [8.555, 8.741, 21.694], [2.862, 3.136, 14.2], [2.979, 3.489, 23.508], [4.359, 5.064, 17.838], [9.669, -0.009, 21.981], [7.27, 1.369, 17.995], [5.968, 2.029, 19.43], [7.015, 3.681, 19.381], [4.418, -0.009, 21.981], [5.786, -0.006, 23.455], [0.584, 5.244, 21.5], [8.555, 1.741, 21.692], [5.786, 6.993, 23.458], [3.387, 7.113, 18.058], [0.583, 8.743, 21.498], [1.562, 4.916, 14.414], [5.342, 0.091, 16.089], [7.084, 5.239, 23.084], [5.834, 8.743, 21.499], [9.499, 3.783, 14.166], [4.438, 3.409, 19.838], [8.229, 3.489, 23.506], [3.779, -0.045, 17.712], [8.086, 0.716, 12.964], [6.144, 8.436, 15.427], [2.627, 10.078, 16.167], [10.255, 8.746, 17.677], [1.249, 2.694, 13.174], [10.75, 4.29, 16.137], [6.413, 9.552, 13.218], [9.584, 2.603, 11.814], [4.8, 1.941, 17.673], [9.471, 10.073, 16.461], [6.531, 1.498, 16.324], [0.188, 10.147, 15.092], [9.679, 5.642, 17.682], [2.588, 3.026, 16.128], [10.059, 1.114, 17.484], [2.115, 9.976, 14.356], [4.297, 6.966, 15.966], [1.933, 7.961, 14.528], [7.432, 4.384, 13.478], [8.033, 0.719, 15.394], [2.666, 6.328, 15.02], [4.07, 4.827, 14.516]]}, "run_times": ["melt and quench of 2 cells with the learned potential PET-MAD, 64 runs (166 atoms): 2,098 to 5,606 s each on 4 vCPUs (AMD EPYC, Intel Xeon).", "r²SCAN relaxation, 128 runs (166 atoms): 123 to 838 s each on 16 vCPUs (AMD EPYC, Intel Xeon).", "HSE06 single point, 4 runs (166 atoms): 647 to 908 s each on 16 vCPUs (AMD EPYC, Intel Xeon)."]}